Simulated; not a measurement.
{"formula": "RbLuCdTe3", "space_group": "Cmcm", "property": "Bader charges", "method": {"name": "r²SCAN+rVV10, with Bader's analysis of the density", "program": "our DFT code", "known_error": "In our tests on over 100 crystals, our DFT code's and VASP's mean charges of an element differed by 0.01 e in the median, and by about 0.3 e at most, in perchlorates, where our DFT code's match a calculation with all the electrons."}, "notes": ["Sites are numbered by element in the order of the structure's list, and are given only where an element's atoms differ by 0.05 e or more.", "A Bader charge is not an oxidation state: in a salt it's usually smaller, and in an alloy it also counts how the atoms share the space.", "Our own script averages the atoms' charges, and gives any maximum of the density on a bond between two like atoms of a non-metal or metalloid to those atoms.", "The values leave out spin–orbit coupling.", "The remaining notes are on the crystal's structure and ground state.", "The gap in r²SCAN+rVV10 is typically 20 to 30% too narrow, by our tests.", "With spin–orbit coupling a gap in r²SCAN+rVV10 is usually too narrow, so it needn't be nearer the real one than the gap without."], "values": {"mean_charges_e": {"Rb": 0.8, "Lu": 1.83, "Cd": 0.47, "Te": -1.04}, "charges_of_unlike_sites_e": {"Te1": -0.99, "Te2": -1.06}, "mean_basin_volumes_Å3": {"Rb": 29.3, "Lu": 16.1, "Cd": 21.7, "Te": 46.3}}, "structure": {"cell": {"a": 4.425, "b": 16.014, "c": 11.624}, "sites": [["Rb", "4c", 0, 0.2479, 0.25], ["Lu", "4a", 0, 0, 0], ["Cd", "4c", 0, 0.5404, 0.25], ["Te", "4c", 0, 0.93, 0.25], ["Te", "8f", 0, 0.3717, 0.5441]], "relaxed_in": "r²SCAN+rVV10", "starting_structure": "a calculated one from the Open Quantum Materials Database"}, "ground_state": {"method": "r²SCAN+rVV10", "program": "our DFT code", "energy_above_hull_meV_per_atom": 7, "magnetic_order": "none"}, "run_times": {"this_property": ["Our DFT code, r²SCAN+rVV10 single point with Bader charges (12 atoms, 120 k-points): 70 s on 4 vCPUs (Intel Xeon)."]}}